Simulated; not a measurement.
{"material": "amorphous InGaZnO₄", "defect": "Au in place of In", "method": "These results are calculated by density functional theory, in the hybrid HSE06 unless a key names another functional. The film is modelled by 6 periodic cells, with no surface, which were chosen from 8 for a low energy and a wide gap. First the learned potential PET-MAD-S 1.6 quenched them from the melt at about 60 K/ps, with springs to keep hot anions from pairing. r²SCAN then aged each by keeping whichever of over 100 local disturbances lowered it, and r²SCAN+rVV10 relaxed it to zero stress. Plain r²SCAN then relaxed its atoms once more. Each site is a random In atom of a cell. The film only relaxes about the defect, and isn't melted or annealed with it, so an impurity that was there during growth may be bonded otherwise. Our plane-wave PAW DFT code relaxed each charge at fixed volume and spin, first in r²SCAN (500 eV) from distorted starts and from the neighbouring charges' structures, and then in HSE06 (450 eV) from the best of those, at the k-point (¼, ¼, ¼), with Γ too for the band edges. Spin–orbit coupling and zero-point motion are left out. Charged cells have Kumagai and Oba's correction, and vertical levels that of Gake et al., both in our own code, with the film's dielectric constants from perturbation theory in r²SCAN, at Γ in one to three of its cells.", "known_error": "In our tests, mostly on vacancies, H and main-group guests in oxides and nitrides, a site's thermodynamic level in HSE06 moved by 0.05 eV in VASP at the same structures (root mean square), by 0.2 in a cell four times as large, and by 0.2 with 60% more starts, which moved a mean of six sites by 0.1. Most hardly moved, and a few by 1 eV or more. Those starts moved HSE06's vertical levels by 0.4 eV, and formation energies in both HSE06 and r²SCAN by 0.2, apart from two sites in Si₃N₄. Where we compared them, HSE06's gaps of such cells lay from about 1.5 eV under measured ones (SiO₂ and AlN) to about 1 over (Nb₂O₅), so whether a level near an edge is in a real film's gap isn't settled.", "check_against_measurements": "In HSE06, eleven vertical levels in amorphous oxides were 0.9 eV from measured absorption, photoemission and detrapping energies (root mean square), which misses our bar of 0.6, though an absorption also has the attraction that these leave out. The error in a change was 1.2 eV, against 2.1 for predicting none. HSE06's thermodynamic levels in two silicate glasses failed against redox potentials in melts: under 80% of pairs were in order, and changes were worse than predicting none. A melt compensates each charge and these cells don't, and the errors follow the defect's charge, by about 1 eV for each unit.", "definitions": "A level is the Fermi level at which two relaxed charges are equal in energy, whatever barrier lies between them. A vertical level keeps the atoms of its first charge, and has no attraction between electron and hole. Each method's edges are its own highest filled and lowest empty levels of the same cell with nothing added. They can be tail states, and they and the film's own traps can lie on the miscoordinated atoms that a fast quench leaves. U is the level at which a charge gains an electron less that at which it loses one. It is given only at sites where every carrier is on or beside the defect, and the spin on the Au changes in both steps with no bond between anions made or broken, so its mean needn't be the difference of the mean levels. A carrier counts as spread if under about half of it lies in a sphere of 15 atoms' volume. So small a cell can't hold a shallow, hydrogen-like state. A state with no unpaired electron is spin-restricted. Each method has its own state of each charge, which is the lowest that it found, except that one with a spread carrier has to be 0.7 eV lower to count, and one with a carrier trapped elsewhere 0.5 eV. Charges that weren't tried can be lower, as the film itself can trap further carriers. A bond is any contact within 0.45 Å of the covalent radii's sum that no third atom bridges at over 80°. Formation energies have the Fermi level at the method's own valence edge, and exchange atoms with fcc Au and tetragonal In. They leave out what the glass itself gained, where undoing the defect shows a gain. If the Au held all the change, its formal valence would be the charge plus 3. An atom's spin or share is that in its Voronoi cell.", "charges_tried": ["+1", "0", "−1", "−2"], "site": "2 of 6", "place_angstrom": [1.54, -0.77, 1.87], "bonds_of_the_In_that_was_there_in_r2scan": "O at 2.09, O at 2.15, O at 2.16, O at 2.18, O at 2.24 Å", "the_host_cells_atoms_by_number_of_bonds_in_r2scan": {"Ga": {"4": 6, "5": 8, "6": 1}, "In": {"5": 10, "6": 5}, "O": {"3": 24, "4": 36}, "Zn": {"4": 9, "5": 6}}, "structure_before_relaxing_made_from_the_r2scan_host": {"lattice_angstrom": [[10.762, 0.066, 0.097], [0.063, 10.805, 0.177], [0.095, 0.18, 10.939]], "positions_angstrom": {"Ga1": [2.59, 1.94, 9.95], "Ga2": [9.46, 5.18, 1.3], "Ga3": [8.39, 5.13, 3.94], "Ga4": [1.26, 4.55, 8.1], "Ga5": [6.29, 9.72, 11.12], "Ga6": [4.01, 0.73, 1.12], "Ga7": [6.74, 2.55, 2.58], "Ga8": [10.68, 6.8, 5.81], "Ga9": [8.2, 8.57, 4.91], "Ga10": [0.87, 7.82, 10.65], "Ga11": [3.27, 10.95, 4.59], "Ga12": [10.82, 9.31, 8.26], "Ga13": [5.03, 8.96, 6.16], "Ga14": [10.84, 10.17, 5.41], "Ga15": [7.65, 3.0, 7.92], "In16": [9.28, 6.02, 9.02], "In17": [0.11, 2.49, 3.29], "In18": [4.53, 4.32, 8.61], "In19": [1.58, 4.73, 0.12], "In20": [3.79, 6.86, 1.08], "In21": [5.02, 1.25, 7.4], "In22": [2.47, 7.81, 7.76], "In23": [6.45, 4.66, 0.59], "In24": [7.12, 6.26, 6.6], "In25": [5.58, 7.35, 9.18], "In26": [9.94, 1.98, 0.24], "In27": [10.5, 1.49, 8.12], "In28": [7.66, 9.73, 8.04], "In29": [9.11, 10.71, 2.88], "O30": [0.79, 1.58, 9.8], "O31": [6.65, 2.2, 6.33], "O32": [8.01, 4.81, 7.81], "O33": [10.56, 5.55, 7.14], "O34": [3.7, 5.92, 4.23], "O35": [1.93, 3.27, 3.97], "O36": [2.5, 5.78, 7.56], "O37": [8.74, 2.41, 9.47], "O38": [5.19, 3.3, 3.35], "O39": [0.21, 6.23, 1.0], "O40": [3.24, 0.99, 2.78], "O41": [0.17, 4.73, 9.59], "O42": [0.91, 6.65, 4.17], "O43": [9.47, 10.35, 9.03], "O44": [1.7, 10.01, 4.28], "O45": [2.45, 6.85, 10.43], "O46": [6.78, 5.02, 4.88], "O47": [5.78, 6.3, 1.88], "O48": [5.98, 2.78, 8.81], "O49": [10.55, 3.63, 1.44], "O50": [3.52, 1.16, 5.84], "O51": [9.92, 0.97, 4.46], "O52": [4.34, 8.73, 8.19], "O53": [4.11, 3.74, 6.53], "O54": [4.89, 8.53, 10.82], "O55": [5.25, 6.01, 7.52], "O56": [10.02, 9.07, 4.0], "O57": [6.51, 7.97, 5.59], "O58": [0.98, 3.03, 7.03], "O59": [4.65, 9.75, 4.46], "O60": [8.87, 6.41, 2.65], "O61": [7.66, 8.47, 0.38], "O62": [3.41, 2.37, 0.53], "O63": [7.3, 1.08, 3.52], "O64": [8.87, 6.82, 5.34], "O65": [8.54, 0.46, 0.73], "O66": [9.07, 2.29, 6.86], "O67": [7.85, 4.05, 2.41], "O68": [2.81, 10.54, 0.41], "O69": [7.53, 7.61, 8.38], "O70": [5.66, 10.69, 1.51], "O71": [9.84, 4.11, 4.41], "O72": [6.04, 10.35, 6.89], "O73": [6.3, 2.59, 0.79], "O74": [10.92, 0.94, 1.97], "O75": [0.5, 8.24, 6.59], "O76": [1.64, 9.1, 9.21], "O77": [10.29, 7.79, 9.43], "O78": [2.63, 3.78, 9.35], "O79": [3.59, 0.92, 8.82], "O80": [8.37, 5.52, 10.86], "O81": [0.57, 10.71, 7.01], "O82": [2.87, 4.91, 1.76], "O83": [3.44, 7.96, 5.93], "O84": [5.09, 5.59, 10.27], "O85": [6.61, 10.75, 9.64], "O86": [8.71, 9.92, 6.14], "O87": [10.83, 8.96, 1.07], "O88": [7.55, 9.1, 3.23], "O89": [2.63, 8.15, 2.28], "Zn90": [9.31, 9.74, 10.92], "Zn91": [3.38, 3.04, 2.48], "Zn92": [2.5, 2.79, 5.85], "Zn93": [7.36, 7.53, 2.01], "Zn94": [2.01, 5.19, 3.55], "Zn95": [7.1, 1.61, 10.35], "Zn96": [2.75, 7.88, 4.16], "Zn97": [6.07, 10.35, 3.41], "Zn98": [5.56, 3.35, 5.28], "Zn99": [5.35, 5.39, 3.52], "Zn100": [10.04, 3.86, 6.28], "Zn101": [10.63, 7.55, 2.73], "Zn102": [8.13, 1.13, 5.47], "Zn103": [3.49, 9.87, 9.66], "Zn104": [3.84, 5.79, 6.11], "Au105": [1.54, -0.77, 1.87]}}, "gap_in_hse06_ev": 2.61, "gap_in_r2scan_ev": 1.39, "levels": [{"charges": "+1/0", "above_valence_edge_in_hse06_ev": 0.48, "below_conduction_edge_in_hse06_ev": 2.13, "above_valence_edge_in_r2scan_ev": -0.09}, {"charges": "0/−1", "above_valence_edge_in_hse06_ev": 2.38, "below_conduction_edge_in_hse06_ev": 0.24, "above_valence_edge_in_r2scan_ev": 1.53}, {"charges": "−1/−2", "above_valence_edge_in_hse06_ev": 1.88, "below_conduction_edge_in_hse06_ev": 0.74, "above_valence_edge_in_r2scan_ev": 1.05}, {"charges": "0/−2", "above_valence_edge_in_hse06_ev": 2.13, "below_conduction_edge_in_hse06_ev": 0.49, "above_valence_edge_in_r2scan_ev": 1.29}], "vertical_levels": [{"from_charge": "+1", "to_charge": "0", "above_valence_edge_in_hse06_ev": 1.45, "below_conduction_edge_in_hse06_ev": 1.17}, {"from_charge": "0", "to_charge": "+1", "above_valence_edge_in_hse06_ev": -0.24, "below_conduction_edge_in_hse06_ev": 2.85, "notes_on_hse06": ["Here it lies within the valence band."]}, {"from_charge": "0", "to_charge": "−1", "above_valence_edge_in_hse06_ev": 3.49, "below_conduction_edge_in_hse06_ev": -0.88, "notes_on_hse06": ["Here it lies within the conduction band."]}, {"from_charge": "−1", "to_charge": "0", "above_valence_edge_in_hse06_ev": 1.19, "below_conduction_edge_in_hse06_ev": 1.42}], "u_by_charge_in_hse06_ev": {"0": 1.89, "−1": -0.5}, "states_in_hse06": [{"charge": "+1", "unpaired_electrons": 1, "carriers": "on or beside the defect", "lowest_of_the_charges_tried_at_fermi_levels": "below 0.48 eV", "formation_energy_in_r2scan_ev": 5.05, "correction_included_in_hse06_ev": 0.19, "bonds_of_the_added_Au": "O at 2.00, O at 2.02, O at 2.02, O at 2.10, O at 2.31 Å", "atoms_with_most_spin": [{"atom": "O87", "spin": 0.45, "from_the_added_atom_angstrom": 2.3, "bonds": "Ga at 1.93, Zn at 2.12, Zn at 2.17, Au at 2.31 Å"}, {"atom": "Au105", "spin": 0.28}, {"atom": "O68", "spin": 0.11, "from_the_added_atom_angstrom": 2.0, "bonds": "Ga at 1.88, Au at 2.00, Zn at 2.05 Å"}], "other_minima": [{"uncorrected_energy_over_this_in_hse06_ev": 0.35, "unpaired_electrons": 1}, {"uncorrected_energy_over_this_in_hse06_ev": 0.99, "unpaired_electrons": 3}, {"uncorrected_energy_over_this_in_hse06_ev": 1.07, "unpaired_electrons": 3, "carriers": "some trapped elsewhere in the film"}], "unpaired_electrons_tried_in_either_method": [1, 3], "starts": {"HSE06": 6, "r²SCAN": 17}, "largest_force_ev_per_angstrom": 0.015, "relaxed_positions_of_atoms_that_moved_over_0.15_angstrom": {"Ga6": [3.84, 0.64, 1.16], "O40": [3.42, 1.06, 2.9], "O50": [3.44, 1.09, 5.96], "O62": [3.24, 2.26, 0.58], "O68": [2.6, 10.39, 0.47], "O74": [11.11, 0.84, 1.98], "O79": [3.67, 0.86, 9.0], "Au105": [1.59, -0.82, 2.01]}}, {"charge": "0", "unpaired_electrons": 0, "carriers": "on or beside the defect", "lowest_of_the_charges_tried_at_fermi_levels": "above 0.48 eV and below 2.13 eV", "formation_energy_in_r2scan_ev": 4.95, "bonds_of_the_added_Au": "O at 2.00, O at 2.01, O at 2.04, O at 2.08 Å", "other_minima": [{"uncorrected_energy_over_this_in_hse06_ev": 1.08, "unpaired_electrons": 2}], "unpaired_electrons_tried_in_either_method": [0, 2], "starts": {"HSE06": 2, "r²SCAN": 18}, "largest_force_ev_per_angstrom": 0.044, "relaxed_positions_of_atoms_that_moved_over_0.15_angstrom": {"Ga6": [3.82, 0.66, 1.23], "O39": [0.2, 6.08, 1.02], "O40": [3.67, 1.16, 2.99], "O50": [3.45, 1.09, 6.0], "O62": [3.19, 2.27, 0.63], "O68": [2.62, 10.42, 0.5], "O74": [11.13, 0.84, 2.01], "O79": [3.67, 0.87, 9.01], "O87": [10.6, 8.78, 1.05], "O89": [2.76, 8.29, 2.36], "Au105": [1.66, -0.79, 2.07]}}, {"charge": "−1", "unpaired_electrons": 1, "carriers": "on or beside the defect", "formation_energy_in_r2scan_ev": 6.49, "correction_included_in_hse06_ev": 0.09, "bonds_of_the_added_Au": "O at 2.14, O at 2.18, O at 2.19, O at 2.26 Å", "atoms_with_most_spin": [{"atom": "Au105", "spin": 0.53}, {"atom": "O89", "spin": 0.12, "from_the_added_atom_angstrom": 2.1, "bonds": "Zn at 1.90, In at 2.08, Au at 2.14 Å"}, {"atom": "O68", "spin": 0.11, "from_the_added_atom_angstrom": 2.2, "bonds": "Ga at 1.84, Zn at 1.98, Au at 2.18, Ga at 2.21 Å"}], "other_minima": [{"uncorrected_energy_over_this_in_hse06_ev": 0.26, "unpaired_electrons": 1}], "unpaired_electrons_tried_in_either_method": [1], "starts": {"HSE06": 2, "r²SCAN": 12}, "largest_force_ev_per_angstrom": 0.04, "relaxed_positions_of_atoms_that_moved_over_0.15_angstrom": {"Ga6": [3.83, 0.65, 1.26], "O38": [5.27, 3.43, 3.36], "O40": [3.68, 1.17, 3.0], "O62": [3.24, 2.31, 0.65], "O87": [10.6, 8.8, 1.02]}}, {"charge": "−2", "unpaired_electrons": 0, "carriers": "on or beside the defect", "lowest_of_the_charges_tried_at_fermi_levels": "above 2.13 eV", "formation_energy_in_r2scan_ev": 7.53, "correction_included_in_hse06_ev": 0.33, "bonds_of_the_added_Au": "O at 1.96, O at 1.98, Ga at 2.50 Å", "unpaired_electrons_tried_in_either_method": [0, 2], "starts": {"HSE06": 1, "r²SCAN": 16}, "largest_force_ev_per_angstrom": 0.034, "relaxed_positions_of_atoms_that_moved_over_0.15_angstrom": {"Ga2": [9.61, 5.32, 1.23], "Ga3": [8.34, 4.93, 3.81], "Ga5": [6.11, 9.71, 11.18], "Ga6": [3.67, 0.54, 1.27], "Ga7": [6.72, 2.4, 2.48], "Ga10": [1.02, 7.72, 10.57], "In20": [3.92, 6.68, 0.95], "In21": [4.91, 1.4, 7.32], "O34": [3.85, 5.13, 4.49], "O39": [0.32, 6.38, 1.04], "O40": [3.27, 1.11, 2.93], "O44": [1.72, 9.94, 4.54], "O45": [2.53, 6.68, 10.36], "O47": [5.91, 6.2, 1.86], "O49": [10.62, 3.75, 1.36], "O50": [3.32, 1.17, 5.92], "O53": [4.17, 3.49, 6.75], "O56": [9.96, 9.1, 4.27], "O61": [7.44, 8.42, 0.39], "O62": [3.15, 2.14, 0.57], "O64": [8.85, 6.93, 5.45], "O65": [8.38, 0.56, 0.73], "O67": [7.88, 3.88, 2.33], "O68": [2.82, 10.17, 0.43], "O70": [5.43, 10.63, 1.56], "O72": [5.88, 10.42, 6.98], "O74": [10.75, 1.1, 1.94], "O82": [3.01, 4.75, 1.67], "O83": [3.48, 7.82, 5.81], "O86": [8.54, 10.06, 6.23], "O87": [9.97, 9.06, 1.59], "O89": [3.01, 7.33, 2.61], "Zn90": [9.01, 9.78, 10.92], "Zn94": [2.27, 5.52, 3.4], "Zn96": [2.52, 8.22, 4.15], "Zn101": [10.53, 7.62, 2.89], "Au105": [0.97, -1.19, 0.84]}}]}